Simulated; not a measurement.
{"formula": "Ca2HfRuO6", "space_group": "P2_1/c", "property": "Mössbauer parameters", "of": {"nucleus": "99Ru"}, "method": {"name": "r²SCAN", "program": "dft", "known_error": "In our tests its isomer shifts missed 11 measured ones by 0.06 mm/s on average, of a range of 1.9."}, "notes": ["The parameters are for atoms at rest. Velocities are for the γ ray of 89.4 keV. The coupling is eQVzz, for the excited level's tabulated quadrupole moment Q of +231 mb (Stone, IAEA, INDC(NDS)-0833, 2021).", "The hyperfine field rests on the calculated magnetic order, leaves out its orbital and dipolar parts, which can be as large, and isn't given as a value. In our tests on two oxides, with parallel spins, it was 0.9 and 2.9 times the measured one.", "The isomer shift is against Ru metal, from the density at the nucleus by a straight line that is fitted to the measured shifts of 11 sites. Four of those are complex ions, which we calculated in salts of our own choice. We haven't compared this nucleus's calculated couplings with measured ones.", "Spin–orbit coupling is left out, which can move the gradients at and beside Hf. In our tests it moved some heavy elements' by next to nothing, and Bi's in Bi₂Se₃ by over half.", "The gradients are those of the magnetic state, whose order, uneven filling of the orbitals or slight distortion can give a site a gradient or an asymmetry that the structure's symmetry forbids.", "The gradient at Ru depends on how its open d shell is filled, which spin–orbit coupling, left out here, can change. In our tests on four salts of Fe with nearly degenerate d orbitals, the splittings were mostly 1.6 to 3 times too large.", "The remaining notes are on the crystal's structure and ground state.", "Without a U, r²SCAN can turn an insulating oxide or halide with moments into a metal.", "The magnetic orders were compared without spin–orbit coupling, which is strong on Ru, and can change which is lowest.", "r²SCAN can give a metal moments that are too large, or that the real one lacks, and can choose the wrong order."], "caution": "The crystal's structure or ground state is in some doubt; see the notes after the results.", "structure": {"cell": {"a": 5.472, "b": 5.635, "c": 9.457, "beta": 124.37}, "sites": [["Ca", "4e", 0.2677, 0.0548, 0.7526], ["Hf", "2a", 0, 0, 0], ["Ru", "2d", 0.5, 0, 0.5], ["O", "4e", 0.1596, 0.028, 0.2561], ["O", "4e", 0.2546, 0.6994, 0.0482], ["O", "4e", 0.3518, 0.2058, 0.0501]], "relaxed_in": "r²SCAN", "starting_structure": "a calculated one from the Alexandria database"}, "values": {"sites": {"Ru": {"isomer_shift_mm_per_s": -0.26, "quadrupole_coupling_mm_per_s": 1.36, "Vzz_1e21_V_per_m2": 17.6, "asymmetry": 0.31, "Vzz_axis": "at 42° to its shortest bond (to O)", "contact_hyperfine_field_T": null}}}, "ground_state": {"method": "r²SCAN", "program": "dft", "energy_above_hull_meV_per_atom": 25, "magnetic_order": "ferromagnetic"}, "notes_on_the_results": {"notes": ["At Ru the calculation gives a contact hyperfine field of −35.8 T, counted as positive along the crystal's net spin moment.", "By Löwdin's projections, Ru's d orbitals hold 6.17 electrons, and dxy + dx²−y² − (dxz + dyz)/2 − dz² is +0.51, with z along the axis of Vzz. These counts move charge from anions to cations, so they compare only between sites with like neighbours, and to about 0.03 electron. A positive imbalance makes Vzz more positive, but uneven p orbitals, which aren't counted, often outweigh it.", "The remaining notes are on the crystal's structure and ground state.", "The gap depends on the magnetic order: on the k-points of the final runs in r²SCAN, an order with opposed spins at +8.0 meV per Ru has a gap of about 0.3 eV, where the given order has none."]}, "run_times": {"this_property": ["r²SCAN single point with electric field gradients, 2 runs (20 atoms, spin-polarised): 68 s (378 k-points) and 2.2 min (768 k-points) on 16 vCPUs (AMD EPYC).", "r²SCAN single point (20 atoms, 448 k-points, spin-polarised): 94 s on 16 vCPUs (AMD EPYC).", "Together these used 78 vCPU-minutes."]}}